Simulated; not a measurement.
{"formula": "C17H19MnO2", "space_group": "P-1", "property": "magnetic ground state among collinear orders", "method": {"name": "r²SCAN+rVV10", "program": "dft", "known_error": "On insulators without a U in our tests, it told rightly whether a magnet has a net moment or is an antiferromagnet in 124 of 135, missed measured ordered moments by 0.4 μB on average, and gave an order to 9 of 22 that really have none. Its competing phases and elements may have used any of our builds. Put on one zero, their energies agreed within 0.13 meV per atom in nine of ten, but about one magnetic run in fifty ended in another state."}, "notes": ["In a crystal of molecules, the gap in r²SCAN+rVV10 was typically 35 to 45% narrower than by G₀W₀ in our tests."], "structure": {"cell": {"a": 6.644, "b": 9.38, "c": 12.054, "alpha": 104.13, "beta": 102.88, "gamma": 104.85}, "sites": [["Mn", "2i", 0.1014, 0.1086, 0.2874], ["H", "2i", -0.0122, 0.3098, 0.054], ["H", "2i", 0.0191, 0.614, 0.7354], ["H", "2i", 0.0395, 0.2007, 0.8814], ["H", "2i", 0.027, 0.5105, 0.1102], ["H", "2i", 0.0996, 0.176, 0.665], ["H", "2i", 0.2081, 0.6601, 0.3254], ["H", "2i", 0.2302, 0.4832, 0.6911], ["H", "2i", 0.2654, 0.0307, 0.5018], ["H", "2i", 0.2963, 0.4636, 0.0004], ["H", "2i", 0.314, 0.5731, 0.4279], ["H", "2i", 0.3207, 0.2202, 0.0449], ["H", "2i", 0.3637, 0.9864, 0.1513], ["H", "2i", 0.3581, 0.5103, 0.5815], ["H", "2i", 0.3701, 0.351, 0.8377], ["H", "2i", 0.4009, 0.7095, 0.1681], ["H", "2i", 0.3862, 0.2712, 0.6266], ["H", "2i", 0.417, 0.6408, 0.9089], ["H", "2i", 0.4478, 0.8672, 0.6094], ["H", "2i", 0.4592, 0.7555, 0.7513], ["C", "2i", 0.0062, 0.2121, 0.3946], ["C", "2i", 0.0456, 0.885, 0.3181], ["C", "2i", 0.0783, 0.8721, 0.2042], ["C", "2i", 0.1025, 0.4207, 0.1181], ["C", "2i", 0.1386, 0.413, 0.2473], ["C", "2i", 0.1355, 0.9138, 0.8239], ["C", "2i", 0.2402, 0.2889, 0.2601], ["C", "2i", 0.2385, 0.9948, 0.406], ["C", "2i", 0.289, 0.574, 0.3354], ["C", "2i", 0.2923, 0.9713, 0.2216], ["C", "2i", 0.3218, 0.4599, 0.0925], ["C", "2i", 0.3913, 0.0474, 0.3469], ["C", "2i", 0.3889, 0.5087, 0.6741], ["C", "2i", 0.4243, 0.3349, 0.1082], ["C", "2i", 0.46, 0.3298, 0.2383], ["C", "2i", 0.4725, 0.6195, 0.1805], ["C", "2i", 0.5074, 0.6151, 0.3095], ["O", "2i", 0.0614, 0.7203, 0.5365], ["O", "2i", 0.2907, 0.9274, 0.8982]], "relaxed_in": "r²SCAN+rVV10", "starting_structure": "a measured one from the Crystallography Open Database"}, "values": {"magnetic_order": "none", "kind_of_order_is_decided_in_this_method": true, "net_moment_μB_per_formula_unit": 0.0}, "ground_state": {"method": "r²SCAN+rVV10", "program": "dft", "energy_above_hull_meV_per_atom": 194}, "notes_on_the_results": {"notes": ["No moments survive from a start with parallel spins."]}}